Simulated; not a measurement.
{"formula": "B2TeO5", "space_group": "C2/c", "property": "relaxed structure and formation energy", "method": {"name": "r²SCAN+rVV10", "program": "dft", "known_error": "On layered crystals in our tests, it missed measured formation enthalpies by 0.08 eV per atom and volumes by 1.9% on average. Its competing phases and elements may have used any of our builds. Put on one zero, their energies agreed within 0.13 meV per atom in nine of ten, but about one magnetic run in fifty ended in another state."}, "notes": ["The values with spin–orbit coupling rest on a further run, with no atom moved. All the others leave it out.", "The hull is built from a list of measured and predicted phases of these elements, in the same method. Most of those were relaxed by a learned potential and then loosely by DFT, which in a few left the potential's cell as it was.", "A label such as B1 counts that element's sites, in the structure's order.", "Our list of phases has no other structure of this formula, so none was compared.", "The relaxed crystal is itself among the listed phases, one from the Materials Project.", "The gap in r²SCAN+rVV10 is typically 20 to 30% too narrow, by our tests."], "caution": "Some of these results are doubtful; see the notes after them.", "structure": {"cell": {"a": 9.459, "b": 10.021, "c": 9.018, "beta": 102.92}, "sites": [["B", "8f", 0.1142, 0.2142, 0.1539], ["B", "8f", 0.1701, 0.4152, 1.0294], ["Te", "8f", 0.1855, 0.0879, 0.6383], ["O", "8f", 0.0771, 0.0857, 0.115], ["O", "8f", 0.0911, 0.3027, 0.0299], ["O", "8f", 0.1502, 0.4887, 0.897], ["O", "8f", 0.1735, 0.2564, 0.2972], ["O", "8f", 0.2235, 0.0407, 0.8509]], "relaxed_in": "r²SCAN+rVV10", "before_relaxation": {"source": "a calculated one from the Materials Project", "space_group": "C2/c", "cell": {"a": 10.277, "b": 10.161, "c": 9.719, "beta": 111.83}, "sites": [["B", "8f", 0.1158, 0.2444, 0.131], ["B", "8f", 0.1784, 0.424, 0.9956], ["Te", "8f", 0.1743, 0.0553, 0.6735], ["O", "8f", 0.0626, 0.1183, 0.1103], ["O", "8f", 0.0978, 0.3184, 0.0023], ["O", "8f", 0.1738, 0.459, 0.8562], ["O", "8f", 0.1883, 0.293, 0.2685], ["O", "8f", 0.2319, 0.0044, 0.8836]]}}, "values": {"formation_energy_eV_per_atom": -1.946, "energy_above_hull_meV_per_atom": 90, "cohesive_energy_eV_per_atom": 5.62, "band_gap_eV": 3.97, "gap_is_direct": true, "least_direct_gap_eV": 3.97, "density_g_per_cm3": 3.65, "volume_Å3_per_atom": 13.02, "magnetic_order": "none", "formation_energy_with_spin_orbit_eV_per_atom": -1.938, "band_gap_with_spin_orbit_eV": 3.95, "least_direct_gap_with_spin_orbit_eV": 3.95, "dimensions_of_bonding": 2, "is_polar": false, "nearest_neighbours_Å": {"B–O": 1.35, "Te–O": 1.93}, "neighbours": {"B1 and B2": "3 O at 1.35 to 1.41 Å", "Te": "4 O (2 at 1.93, 1 at 2.01 and 1 at 2.05 Å)", "O1, O3, O4 and O5": "1 B at 1.36 to 1.38 Å and 1 Te at 1.93 to 2.05 Å (B–O–Te 117 to 134°)", "O2": "2 B at 1.35 and 1.41 Å (123° apart)"}, "lowest_mixture_of_other_formulas": [{"formula": "B4TeO8", "space_group": "C2/c", "share_of_atoms": 0.812, "formation_energy_eV_per_atom": -2.248, "structure_is_by_analogy": true}, {"formula": "TeO2", "space_group": "P4_32_12", "share_of_atoms": 0.188, "formation_energy_eV_per_atom": -1.121, "structure_is_from": "the Materials Project"}], "energy_above_that_mixture_meV_per_atom": 90}, "notes_on_the_results": {"notes": ["DFT reaches this structure both by itself and after a learned potential has taken the relaxation's first steps. No distortion of lower symmetry was looked for, except any that an order of spins or orbitals brings, so the crystal may be unstable against one.", "The crystal's relaxation moved far from the starting structure.", "Through its 3 O, each B shares corners with 1 B (B–O–B 123°) and 2 Te. Through its 4 O, Te shares corners with 4 B.", "The strongest bonds, judged by their lengths, form layers, and the shortest contact between those is O–O at 2.83 Å.", "The formation energy is relative to α-rhombohedral B, trigonal Te and O₂ molecules.", "No moments survive from a start with parallel spins.", "The band gap is direct, at a point near k = (0.76, 0.01, −0.64). Here k is in the reciprocal axes of the conventional cell."]}, "run_times": {"relaxation_and_ground_state": ["The learned potential PET-MAD, first guess at the structure, which DFT may not use (32 atoms): 18 s on 4 vCPUs (AMD EPYC).", "r²SCAN+rVV10 single point, 2 runs (32 atoms, 24 k-points, spin-polarised): 9 to 10 s each on 16 vCPUs (AMD EPYC).", "r²SCAN+rVV10 single point (32 atoms, 18 k-points): 19 s on 4 vCPUs (Intel Xeon).", "r²SCAN+rVV10 relaxation, 5 runs (32 atoms): from 8 s (24 k-points, 2 steps) to 22 s (24 k-points, 15 steps) on 16 vCPUs (AMD EPYC), summing to 72 s.", "r²SCAN+rVV10 single point with band energies, 3 runs (32 atoms, 24 k-points): from 11 s (bands at 26 k-points) to 15 s (bands at 80 k-points) on 16 vCPUs (AMD EPYC), summing to 40 s.", "r²SCAN+rVV10+SOC single point with band energies (32 atoms, 18 k-points, bands at 14 k-points): 20 s on 16 vCPUs (AMD EPYC).", "Together these used 43 vCPU-minutes."]}}